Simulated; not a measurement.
{"step": "Ru(CH2CHCHCH2)(PhEt)* + O* → Ru(cyclo[C(CHCH3)CHCHCHCHCH])(CH2CHCHCH2)* + OH*", "covered_by": "O*, 12 in the cell, or 7.5 a nm²", "abbreviations": {"PhEt": "ethylbenzene, C8H10"}, "face": "Ru(0001)", "about": "Part of a network of reactions for the thermal atomic layer deposition of Ru on itself. The slab was cut from the crystal at rev-vdW-DF2's lattice (a = 2.711, c = 4.276 Å), and is 6.4 Å thick, with its lowest 50% of atoms held. In rev-vdW-DF2's tests of this slab with Cl, CO and an adatom, a finer k-mesh than the energies' moved an energy of adsorption by up to 0.01 eV (0.5%), a wider cell (where the site was the same) by 0.01 eV (0.6%), and more held layers by 0.07 eV (3.3%), where the percentages are of those energies' mean size.", "method": "Plane-wave PAW DFT in our DFT code. rev-vdW-DF2 made the structures and vibrations, from starts that learned potentials proposed, and r²SCAN+rVV10, optB88-vdW and RPBE are single points on those structures. optB88-vdW is close kin to rev-vdW-DF2, so their agreement shows little. RPBE has no dispersion, so it binds large fragments too weakly, to the slab and to each other. A star marks what is adsorbed. Energies are electronic, with no zero-point energy unless they say so. PET-MAD ran with D3 dispersion. The slab is Ru100, with its lowest 50 atoms held, in a cell of 1.59 nm² by 25 Å, with a dipole correction. Its k-mesh is 2×2 shifted for structures and 3×3 shifted for energies, which are extrapolated from a Gaussian smearing of 0.2 eV. Each energy had a search for lower electronic states. rev-vdW-DF2's also tested for a magnet, and the other methods have spin only where it found one. In a bond or a structure the slab's atoms are marked (s) and the layer's (l), and z is from the slab's highest atom under the layer alone. Atoms count as bonded within 1.22 times the sum of their covalent radii plus 0.1 Å, and hollows of different stacking aren't told apart. Wavenumbers are with the slab held still, so by the reduced mass the stretch of a bond to one of its atoms is too low, by up to about half where that atom is much the lighter. The layer is held still too, so the stretch of a heavy atom's bond to one of its light atoms can be several times too low. The layer's copies are spectators, and whatever the equation names is added to them. Every structure has that same count, which stay whole on the slab but are arranged anew, and its energy is taken against the layer alone, as its own search arranged it, which needn't be the lowest way. What is added can squeeze the spectators into the rest of a small cell, which can cost more than on a wide face at this coverage. Only a metal atom that is added, bare or in a complex, may bond to spectators, and not if one of its ligands is their like. Any other bond to one counts as another species, and so as another step. Whether such a layer would form, or last at a process's temperature, isn't tested here. Each reactant and product is at its lowest found, in a cell of its own with the whole layer. But Ru(CH2CHCHCH2)(PhEt)* was sought by landing the free molecule, so a lower form may lie behind a barrier. A path may pass through such a form, and the values still count from the given one.", "the_layer_alone_in_rev-vdW-DF2": {"copies_by_their_bonds": {"O to 3 Ru": 12}}, "search": "The learned potential PET-MAD began 18 scans and 40 guesses with the bonds half made, tried tops in 80 further arrangements of the spectators, and refined the lowest. A further search put DFT's top on the clean face among the spectators. Another search began from a low pose of Ru(CH2CHCHCH2)(PhEt)* that DFT had relaxed. DFT tried only the lowest few paths, and a lower one may exist. Moves between sites, of the spectators too, are taken to be faster than the step.", "known_errors": ["Against 15 barriers of small molecules on Ru, Rh, Ir and NiAl, derived from measurements (three are those of functionals that match molecular beams, one of them RPBE), the mean absolute error was 0.41 eV (46% of the mean size) in rev-vdW-DF2, 0.50 (55%) in r²SCAN+rVV10, 0.35 (39%) in optB88-vdW and 0.16 (18%) in RPBE. On average rev-vdW-DF2 put the 7 from the gas 0.56 eV (77%) too low, the 5 splittings on the surface 0.29 eV (31%) too low and the 3 recombinations 0.28 eV (22%) too high. In rev-vdW-DF2, 29 differences between them of over 0.2 eV (0.87 on average) were 58% off, and 86% had the right sign. So rev-vdW-DF2 missed our pass mark (0.2 eV and 25%, with differences under 50% off and 85% right in sign). RPBE met it. Trends between faces are barely tested. No measured case had a halogen, a precursor or a large ligand, or was on Mo or a silicide.", "In all 26 whole reactions that were checked against tabulated enthalpies (of metal halides, carbonyls and RuO₄), all four methods put the way from the gaseous precursor to the film too far uphill, by a mean 1.6 to 1.9 eV a molecule (47% to 57% of the mean size). Their spread doesn't show this error, and how it's shared among the steps is unknown.", "That check is of clean faces. Among spectators only two values were checked, water's binding among O on Ru and CO's barrier to burning among O on Rh (with 0.44 of a layer, against the measured 0.5), and the mean absolute error was 0.18 eV (20% of the mean size) in rev-vdW-DF2, 0.33 (37%) in r²SCAN+rVV10, 0.18 (21%) in optB88-vdW and 0.27 (30%) in RPBE. These are too few for a pass.", "A lower arrangement may exist. A fragment that is no step's reactant has seldom had such a start.", "Of 161 random states and tops on covered faces, a search twice as long from another seed found one lower by over 0.1 eV for 29 (18%), by 1.12 eV at most, and only a higher one for 25. It found one for 1 of the 2 that had none.", "In 14 random cases with no spin in the narrower cells, VASP's r²SCAN+rVV10 gave the saddles' heights over their two ends within 0.008 eV of this program's on average (1.0% of their mean size), and 0.04 eV at worst."], "outcome": "The top is a saddle that was converged on DFT's forces, with a negative curvature along its mode. DFT relaxations from its two sides gave the structures before and after it. Those could stop at 0.05 eV/Å, so either may be a shelf and no true minimum.", "top_above_the_reactants_eV": {"covered": {"rev-vdW-DF2": 1.25, "r²SCAN+rVV10": 1.2, "optB88-vdW": 1.22, "RPBE": 1.56, "range": "0.36 eV, 28% of their mean size (0.05 eV without RPBE)"}, "clean": {"rev-vdW-DF2": 1.74, "r²SCAN+rVV10": 1.83, "optB88-vdW": 1.69, "RPBE": 1.74}}, "rise_of_the_top_from_the_clean_face_eV": {"rev-vdW-DF2": 1.34, "r²SCAN+rVV10": 1.38, "optB88-vdW": 1.28, "RPBE": 1.91, "range": "0.63 eV, 43% of their mean size (0.10 eV without RPBE)", "signs": "agree"}, "rates": {"about": "By transition-state theory, at kT/h over the highest in free energy of the top and the two sides, with no tunnelling, diffusion or count of equivalent paths. Where two fragments meet, a constant is per site, and is to be multiplied by both coverages. The adsorbate's atoms vibrate harmonically on a rigid slab, with imaginary modes and those under 50 cm⁻¹ raised to that, which understates the entropy of what is loosely bound. They leave out the layer's own vibrations and the entropy of its arrangements. The products apart have no energy here, so no rise to them is counted.", "°C": [200, 300, 400], "forward": {"rev-vdW-DF2_zero_point_change_to_the_top_eV": -0.08, "rev-vdW-DF2_prefactor_over_the_top_at_300_°C_per_s": "2.7e+12", "log10_rate_constant_per_s": {"rev-vdW-DF2": [-0.2, 2.1, 3.6], "r²SCAN+rVV10": [0.4, 2.6, 4.1], "optB88-vdW": [0.2, 2.3, 3.9], "RPBE": [-3.4, -0.6, 1.4], "range": [3.8, 3.2, 2.7], "range_without_RPBE": [0.6, 0.5, 0.5]}}}, "in_rev-vdW-DF2": {"apart": {"Ru(CH2CHCHCH2)(PhEt)*": "Ru to 4 Ru; H to 1 Ru; C to 1 Ru (×5)", "O*": "O to 3 Ru"}, "along_the_path": {"before": {"eV_against_the_top_on_the_structures_mesh": -0.56, "parting_C16–H18_Å": 1.11, "forming_H18–O30_Å": 2.15, "bonded": "Ru to 3 Ru; C to 1 Ru (×3); C to 2 Ru; O to 2 Ru"}, "top": {"eV_against_the_top_on_the_structures_mesh": 0.0, "parting_C16–H18_Å": 1.39, "forming_H18–O30_Å": 1.24, "bonded": "Ru to 3 Ru; C to 1 Ru (×3); C to 2 Ru; O to 2 Ru"}, "after": {"eV_against_the_top_on_the_structures_mesh": -0.25, "parting_C16–H18_Å": 1.96, "forming_H18–O30_Å": 1.0, "bonded": "Ru to 3 Ru; C to 1 Ru (×3); C to 2 Ru; O to 2 Ru"}}, "at_the_top": {"bonds_to_the_slab_Å": {"Ru1–Ru(s)": [2.61, 2.67, 2.75], "C22–Ru(s)": [2.26], "C24–Ru(s)": [2.41, 2.52], "C26–Ru(s)": [2.28], "C28–Ru(s)": [2.23], "O30–Ru(s)": [2.06, 2.15]}, "own_bonds_Å": {"Ru1–C2": 2.27, "Ru1–C5": 2.2, "C2–C5": 1.41, "Ru1–C7": 2.17, "C5–C7": 1.42, "Ru1–C9": 2.15, "C7–C9": 1.43, "C12–C16": 1.51, "C16–H18": 1.39, "C16–C19": 1.41, "Ru1–C20": 2.27, "C19–C20": 1.46, "C20–C22": 1.47, "C22–C24": 1.46, "C24–C26": 1.43, "C19–C28": 1.45, "C26–C28": 1.47, "Ru1–O30": 2.1, "H18–O30": 1.24}, "bader_charge_e": -0.29, "bader_charges_e": {"Ru1": 0.62, "C2": -0.15, "C5": -0.08, "C7": -0.09, "C9": -0.12, "C12": 0.04, "C16": -0.12, "C19": -0.0, "C20": -0.1, "C22": -0.12, "C24": -0.12, "C26": -0.1, "C28": -0.14, "O30": -0.92}, "work_function_eV": {"the_layer_alone": 6.06, "with_it": 4.76}, "wavenumbers_cm-1": "1254i 64 77 95 102 117 134 145 152 165 184 208 247 255 267 299 317 327 350 376 392 410 423 445 482 492 527 534 571 579 625 655 728 749 764 802 836 846 857 859 881 914 919 934 942 950 967 977 993 1009 1022 1040 1050 1079 1110 1131 1168 1181 1205 1218 1268 1285 1324 1328 1340 1363 1365 1379 1405 1426 1430 1442 1443 1467 1496 2926 2982 3003 3018 3020 3029 3041 3046 3053 3054 3061 3064 3078 3101 3117", "to_the_nearest_spectators_Å": ["H29–O(l) 2.27", "H3–O(l) 2.29", "H4–O(l) 2.37"], "structure_Å": "Ru1 0.00 0.00 2.05; C2 -1.04 -1.88 2.79; H3 -2.10 -2.07 2.64; H4 -0.39 -2.72 2.53; C5 -0.68 -1.03 3.87; H6 -1.46 -0.59 4.49; C7 0.66 -0.60 4.03; H8 0.90 0.16 4.77; C9 1.61 -1.03 3.05; H10 1.63 -2.07 2.72; H11 2.58 -0.53 3.02; C12 1.17 4.56 3.73; H13 2.26 4.48 3.87; H14 1.01 5.29 2.93; H15 0.74 4.97 4.66; C16 0.57 3.20 3.44; H17 0.84 2.42 4.16; H18 1.16 2.50 2.40; C19 -0.69 3.01 2.83; C20 -1.28 1.67 2.88; H21 -1.27 1.29 3.91; C22 -2.58 1.49 2.21; H23 -3.11 0.58 2.48; C24 -3.43 2.66 2.06; H25 -4.48 2.54 2.32; C26 -2.85 3.96 2.07; H27 -3.43 4.80 2.47; C28 -1.38 4.07 2.14; H29 -1.03 5.07 2.38; O30 1.33 1.56 1.60; Ru(s) -1.21 -0.80 -0.12; Ru(s) 0.15 1.59 -0.09; Ru(s) 1.45 -0.81 -0.14; Ru(s) -2.59 1.56 -0.05; Ru(s) -3.87 3.89 0.04; Ru(s) -1.20 3.92 -0.08; Ru(s) 2.74 1.52 -0.01; O(l) -1.22 7.02 1.22; O(l) -3.84 -2.35 1.17; O(l) -0.03 -4.62 1.16"}}, "notes": ["Some of the clean face's values are from a cell of another width."], "doubts": ["Some of these results are doubtful; see the notes after them."], "notes_on_the_results": {"doubts": ["Ru(CH2CHCHCH2)(PhEt)* has a ring that lies on the surface, and holds its Ru by only one carbon, so it's well on the way to splitting.", "In rev-vdW-DF2 1 of 7 starts of Ru(CH2CHCHCH2)(PhEt)* didn't stay as they were. The lowest of those became Ru(CH2CHCHCH2)* + PhEt*, 0.00 eV below the given state, which may be short-lived.", "Ru(CH2CHCHCH2)(PhEt)* on the clean face is 0.16 eV higher in rev-vdW-DF2 in the lowest pose found with no bond past the usual limit."]}, "run_times": ["a search for a fragment's layers with the learned potential PET-MAD (137 atoms): 3,325 s on 16 vCPUs (AMD EPYC).", "anneals by molecular dynamics, and relaxations with a learned potential, and not DFT (112 atoms): 113 s on one shared H100.", "relaxations with a learned potential, and not DFT (112 atoms): 1 s on one shared H100.", "rev-vdW-DF2 relaxation of a slab in our DFT code, 4 runs (112 atoms): 83 to 99 s each on 16 vCPUs (AMD EPYC).", "rev-vdW-DF2 single point on a slab in our DFT code, with a search for lower electronic states, 4 runs (112 to 142 atoms): 46 to 923 s each on 16 vCPUs (AMD EPYC).", "a search for a fragment's poses with the learned potential PET-MAD (129 atoms): 1,349 s on 16 vCPUs (AMD EPYC).", "a search for a step's saddles with the learned potential PET-MAD, 4 runs (130 to 142 atoms): 361 to 3,195 s each on 16 vCPUs (AMD EPYC, Intel Xeon).", "a search for a fragment's poses among spectators with the learned potential PET-MAD (141 atoms): 1,886 s on 16 vCPUs (Intel Xeon).", "rev-vdW-DF2 search for a saddle and its ends in our DFT code, with the learned potential PET-MAD choosing the steps, 4 runs (142 atoms): 1,229 to 3,400 s each on 16 vCPUs (AMD EPYC, Intel Xeon).", "r²SCAN+rVV10 single point on a slab in our DFT code, with a search for lower electronic states, 2 runs (112 to 142 atoms): 363 to 498 s each on 16 vCPUs (AMD EPYC, Intel Xeon).", "optB88-vdW single point on a slab in our DFT code, with a search for lower electronic states, 2 runs (112 to 142 atoms): 110 to 305 s each on 16 vCPUs (AMD EPYC, Intel Xeon).", "RPBE single point on a slab in our DFT code, with a search for lower electronic states, 2 runs (112 to 142 atoms): 75 to 414 s each on 16 vCPUs (AMD EPYC, Intel Xeon).", "rev-vdW-DF2 force constants of an adsorbate by finite differences in our DFT code, 5 runs (142 atoms): 1,492 to 5,081 s each on 16 vCPUs (AMD EPYC, Intel Xeon)."]}